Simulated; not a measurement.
{"formula": "Sc4Au3Sn", "space_group": "R-3m", "property": "Mössbauer parameters", "of": {"nucleus": "197Au"}, "method": {"name": "r²SCAN", "program": "dft", "known_error": "Those of linear gold(I) were 11 to 38% too small, and those of square-planar gold(III) up to 1.9 mm/s off, most of all where the measured one is near zero."}, "notes": ["Spin–orbit coupling is left out, which can move the gradients at and beside Au and Sn. In our tests it moved some heavy elements' by next to nothing, and Bi's in Bi₂Se₃ by over half.", "The line was fitted to shifts from −1.47 to +2.45 mm/s, so one outside that range may be further off."], "values": {"sites": {"Au1": {"isomer_shift_mm_per_s": null, "quadrupole_splitting_mm_per_s": -0.3, "Vzz_1e21_V_per_m2": -2.87, "asymmetry": 0, "Vzz_axis": "along c (towards a neighbouring Sc)"}, "Au2": {"isomer_shift_mm_per_s": null, "quadrupole_splitting_mm_per_s": 1.13, "Vzz_1e21_V_per_m2": 10.6, "asymmetry": 0, "Vzz_axis": "along c (towards a neighbouring Sc)"}}}, "structure": {"cell": {"a": 4.808, "c": 24.451}, "sites": [["Sc", "6c", 0, 0, 0.1206], ["Sc", "6c", 0, 0, 0.3732], ["Au", "3a", 0, 0, 0], ["Au", "6c", 0, 0, 0.2594], ["Sn", "3b", 0, 0, 0.5]], "relaxed_in": "r²SCAN", "starting_structure": "a calculated one from the Alexandria database"}, "ground_state": {"method": "r²SCAN", "program": "dft", "energy_above_hull_meV_per_atom": 50, "magnetic_order": "none"}, "notes_on_the_results": {"notes": ["The parameters are for atoms at rest. Velocities are for the γ ray of 77.3 keV. The splitting has the sign of eQVzz, for the ground level's tabulated quadrupole moment Q of +547 mb (Stone, IAEA, INDC(NDS)-0833, 2021). A site's number counts its element's sites in the structure's order.", "At Au1 the isomer shift comes out as +4.97 mm/s.", "At Au2 the isomer shift comes out as +5.49 mm/s.", "By Löwdin's projections in the DFT code, Au1's d orbitals hold 9.60 electrons, and dxy + dx²−y² − (dxz + dyz)/2 − dz² is 0.00, with z along the axis of Vzz; Au2's d orbitals hold 9.61 electrons, and dxy + dx²−y² − (dxz + dyz)/2 − dz² is 0.00, with z along the axis of Vzz. These counts move charge from anions to cations, so they compare only between sites with like neighbours, and to about 0.03 electron. A positive imbalance makes Vzz more positive, but uneven p orbitals, which aren't counted, often outweigh it.", "The isomer shift is against a source in Pt, from the density at the nucleus by a straight line that is fitted to the measured shifts of 12 sites. It misses those by nearly a fifth of their range, so the shift isn't given as a value."]}, "run_times": {"this_property": ["r²SCAN single point with electric field gradients (8 atoms, 2,916 k-points): 2.0 min on 4 vCPUs (Intel Xeon).", "r²SCAN single point with electric field gradients on a coarser k-mesh as a check (8 atoms, 1,323 k-points): 66 s on 4 vCPUs (Intel Xeon).", "r²SCAN single point (8 atoms, 500 k-points): 20 s on 4 vCPUs (AMD EPYC).", "Together these used 14 vCPU-minutes."]}}